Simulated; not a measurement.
{"formula": "BaRh2In2", "space_group": "P4/nmm", "property": "electric field gradients and quadrupole couplings", "method": {"name": "r²SCAN", "program": "dft", "known_error": "In our tests on 74 crystals, 83 quadrupole couplings of various elements lay typically 10% from the measured ones, and within 25% four times in five, though small ones can be far off."}, "notes": ["The gradients are for atoms at rest. Vzz is the tensor's principal value of largest size. A coupling is the size of eQVzz/h, for the isotope's tabulated quadrupole moment Q (Stone, IAEA, INDC(NDS)-0833, 2021). A site's number counts its element's sites in the structure's order.", "Spin–orbit coupling is left out, which can move the gradients at and beside In. In our tests it moved some heavy elements' by next to nothing, and Bi's in Bi₂Se₃ by over half."], "caution": "Some of these results are doubtful; see the notes after them.", "structure": {"origin_choice": 2, "cell": {"a": 4.701, "c": 10.686}, "sites": [["Ba", "2c", 0.25, 0.25, 0.2328], ["Rh", "2a", 0.75, 0.25, 0], ["Rh", "2c", 0.25, 0.25, 0.6232], ["In", "2b", 0.75, 0.25, 0.5], ["In", "2c", 0.25, 0.25, 0.8789]], "relaxed_in": "r²SCAN", "starting_structure": "a calculated one from the Open Quantum Materials Database"}, "values": {"sites": {"Ba": {"Vzz_1e21_V_per_m2": -1.8, "asymmetry": 0.0, "isotope": "137Ba", "quadrupole_coupling_size_MHz": 10.3, "highest_NQR_line_MHz": 5.15}, "Rh1": {"Vzz_1e21_V_per_m2": 5.08, "asymmetry": 0.0}, "Rh2": {"Vzz_1e21_V_per_m2": -3.88, "asymmetry": 0.0}, "In1": {"Vzz_1e21_V_per_m2": 2.78, "asymmetry": 0.0, "Vzz_axis": "along c", "isotope": "115In", "quadrupole_coupling_size_MHz": 52.0, "highest_NQR_line_MHz": 8.66}, "In2": {"Vzz_1e21_V_per_m2": -5.98, "asymmetry": 0.0, "Vzz_axis": "along c (towards a neighbouring Rh)", "isotope": "115In", "quadrupole_coupling_size_MHz": 112, "highest_NQR_line_MHz": 18.6}}}, "ground_state": {"method": "r²SCAN", "program": "dft", "energy_above_hull_meV_per_atom": 28, "magnetic_order": "none"}, "notes_on_the_results": {"notes": ["By Löwdin's projections, In1's p orbital along the axis of Vzz holds 0.62 electrons, and the two across it 0.62 each on average; In2's p orbital along the axis of Vzz holds 0.73 electrons, and the two across it 0.63 each on average. These counts move charge from anions to cations, so they compare only between sites with like neighbours, and to about 0.03 electron. In our tests an imbalance of under 0.2 electron followed the gradient poorly.", "At Ba, Rh1 and Rh2, a coarser mesh of k-points may change the gradient by up to a quarter, or by 0.04 × 10²¹ V/m² where it is small.", "The remaining notes are on the crystal's structure and ground state.", "Another structure of this formula, one from Alexandria in space group Fddd, lies 18 meV per atom below the crystal."]}, "run_times": {"this_property": ["r²SCAN single point with electric field gradients (10 atoms, 1,620 k-points): 17 s on 16 vCPUs (AMD EPYC).", "r²SCAN single point with electric field gradients (10 atoms, 768 k-points): 20 s on 4 vCPUs (AMD EPYC).", "r²SCAN single point (10 atoms, 384 k-points): 22 s on 4 vCPUs (AMD EPYC).", "Together these used 7.3 vCPU-minutes."]}}